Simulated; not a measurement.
{"formula": "LiCoN", "space_group": "Pnma", "property": "Bader charges", "method": {"name": "r²SCAN, with Bader's analysis of the density", "program": "our DFT code", "known_error": "In our tests on over 100 crystals, our DFT code's and VASP's mean charges of an element differed by 0.01 e in the median, and by about 0.3 e at most, in perchlorates, where our DFT code's match a calculation with all the electrons."}, "notes": ["A Bader charge is not an oxidation state: in a salt it's usually smaller, and in an alloy it also counts how the atoms share the space.", "Our own script averages the atoms' charges, and gives any maximum of the density on a bond between two like atoms of a non-metal or metalloid to those atoms.", "The remaining notes are on the crystal's structure and ground state.", "r²SCAN can choose the wrong magnetic order, or give one to a crystal that really has none.", "r²SCAN puts the magnetic metals Cr, Fe and Co too low in energy beside many of their compounds, so this crystal's energy above the hull may be too high."], "caution": "The crystal's structure or ground state is in some doubt; see the notes after the results.", "structure": {"cell": {"a": 9.968, "b": 2.849, "c": 4.255}, "sites": [["Li", "4c", 0.0515, 0.25, 0.202], ["Co", "4c", 0.2181, 0.25, 0.7335], ["N", "4c", 0.358, 0.25, 0.439]], "relaxed_in": "r²SCAN", "starting_structure": "a calculated one from the Materials Project"}, "values": {"mean_charges_e": {"Li": 0.87, "Co": 0.61, "N": -1.48}, "mean_basin_volumes_Å3": {"Li": 3.3, "Co": 13.4, "N": 13.5}}, "ground_state": {"method": "r²SCAN", "program": "our DFT code", "energy_above_hull_meV_per_atom": 14, "magnetic_order": "antiferromagnetic"}, "notes_on_the_results": {"notes": ["The remaining notes are on the crystal's structure and ground state.", "In its magnetic order, a distortion strains the crystal by up to 0.5% and shifts atoms by up to 0.02 Å, which is averaged out in the structure that is given.", "Calculated moments can open a gap as narrow as this crystal's in one that is really a metal, as r²SCAN's do in TaSe₂, though a real gap may also be wider."]}, "run_times": {"this_property": ["Our DFT code, r²SCAN single point with Bader charges (24 atoms, 160 k-points, spin-polarised): 1.8 min on 16 vCPUs (Intel Xeon)."]}}